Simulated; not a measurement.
{"formula": "Cd0.861Pb0.139Se", "space_group": "P6_3mc", "property": "random alloy", "of": {"alloy": "Cd1-xPbxSe", "x": 0.139}, "method": {"name": "r²SCAN+rVV10 on a special quasirandom cell of 72 atoms, at 0 K and without the entropy of mixing; the gap is HSE06's without spin–orbit coupling, self-consistent on one k-point, plus what a dense mesh adds in the end members, and with degenerate band edges averaged", "program": "The DFT code, and icet 4.0 for the arrangement", "known_error": "In our tests on 14 alloys of tetrahedral semiconductors, the gap (with spin–orbit coupling, where that was calculated) was on average 0.2 eV narrower than the measured one (mostly at low temperature)."}, "notes": ["The distances are means over each shared site's 4 nearest atoms.", "The formation energy is relative to hcp Cd, fcc Pb and trigonal Se."], "caution": "Some of these results are doubtful; see the notes after them.", "structure": {"cell": {"a": 4.396, "c": 7.042}, "sites": [[{"Cd": 0.861, "Pb": 0.139}, "2b", "1/3", "2/3", 0], ["Se", "2b", "1/3", "2/3", 0.3798]], "relaxed_in": "r²SCAN+rVV10", "starting_structure": "one between the relaxed CdSe and PbSe, both begun in the structure of CdSe, which is a measured one from the Crystallography Open Database"}, "values": {"band_gap_eV": 1.64, "band_gap_with_spin_orbit_eV": null, "gap_type": null, "bowing_at_this_x_eV": null, "end_members_gaps_in_this_structure_eV": {"CdSe": 1.58}, "mixing_energy_meV_per_atom": 31.4, "interaction_parameter_eV_per_shared_site": 0.525, "formation_energy_eV_per_atom": -0.665, "density_g_per_cm3": 5.77, "volume_Å3_per_atom": 29.45, "volume_above_vegards_law_percent": 0.1, "mean_nearest_neighbour_distances_Å": {"Cd–Se": 2.65, "Pb–Se": 2.91}}, "ground_state": {"method": "r²SCAN+rVV10", "program": "dft", "energy_above_hull_meV_per_atom": 53}, "notes_on_the_results": {"notes": ["The valence top has only 2% of its weight at Γ, unlike an end member's, so the gap counts as neither direct nor indirect. It may be narrower in a larger cell.", "The gap with spin–orbit coupling has no value, since the valence top's levels lie 0.14 eV apart in this cell, and the coupling moves them differently. Taken as it stands, the coupling's change of −0.05 eV would give 1.59 eV.", "The bowing has no value, since the end members' structures differ too much. Taken as they stand, the gaps would give 2.67 eV.", "That figure is of the gap at Γ, which is 1.58 eV in CdSe and 4.26 in PbSe.", "In the form that it relaxes to, PbSe has a gap of 1.62 eV.", "PbSe relaxes far from this structure, into space group P6_3/mmc, and the mixing energy and Vegard's law are taken from that form.", "By a learned potential, PbSe would distort in this structure and gain 43 meV per atom. Its energy and volume leave that out, while the alloy's cell was free to distort, so the mixing energy may be too low, and the departure from Vegard's law may be the distortion's.", "Among measured and predicted phases the hull is of CdSe (P6_3mc) and PbSe (Fm-3m), and lies 22 meV per atom below those end members.", "The structure is the supercell's average, in CdSe's symmetry, and the atoms lie up to 0.60 Å from its sites. A learned potential took the relaxation's first steps, and DFT finished it."]}, "run_times": {"this_property": ["r²SCAN+rVV10 single point, 2 runs (4 atoms): 6 s (486 k-points) and 10 s (108 k-points, spin-polarised) on 4 vCPUs (AMD EPYC).", "r²SCAN+rVV10 relaxation (4 atoms, 108 k-points, 5 steps): 6 s on 4 vCPUs (AMD EPYC 9R45).", "r²SCAN+rVV10 single point with band energies, 2 runs (4 atoms, 108 k-points): 7 s (bands at 3 k-points) and 12 s (bands at 64 k-points) on 4 vCPUs (Intel Xeon).", "The learned potential PET-MAD, first guess at the structure, which DFT may not use (4 atoms): 13 s on 4 vCPUs (AMD EPYC).", "r²SCAN+rVV10 single point, 4 runs (4 atoms): from 10 s (108 k-points, spin-polarised) to 20 s (144 k-points) on 4 vCPUs (Intel Xeon), summing to 59 s.", "r²SCAN+rVV10 relaxation, 5 runs (4 atoms): from 7 s (100 k-points, 2 steps) to 21 s (108 k-points, 11 steps) on 4 vCPUs (Intel Xeon), summing to 72 s.", "r²SCAN+rVV10 relaxation (72 atoms, 2×2×2 k-mesh, 8 steps): 2.1 min on 16 vCPUs (AMD EPYC).", "r²SCAN+rVV10 single point with band energies, 6 runs (4 atoms): from 7 s (100 k-points, bands at 12 k-points) to 12 s (100 k-points, bands at 59 k-points) on 4 vCPUs (Intel Xeon), summing to 57 s.", "r²SCAN+rVV10 single point with band energies (72 atoms, 1 k-point, bands at 1 k-point): 36 s on 16 vCPUs (Intel Xeon).", "The learned potential PET-MAD, relaxations of the shaken end members, with the choice of their supercell (72 atoms): 3.9 min on 4 vCPUs (AMD EPYC).", "HSE06 single point with band energies, 4 runs (4 atoms, bands at 3 k-points): from 20 s (196 k-points) to 35 s (135 k-points) on 16 vCPUs, summing to 1.8 min.", "icet and the learned potential PET-MAD, search for a special quasirandom structure, and its relaxation to start DFT from (72 atoms): 55 s on 4 vCPUs (AMD EPYC).", "r²SCAN+rVV10+SOC single point with band energies, 2 runs (4 atoms, 18 k-points, bands at 3 k-points): 19 to 20 s each on 4 vCPUs (Intel Xeon).", "r²SCAN+rVV10+SOC single point with band energies (72 atoms, 1 k-point, bands at 1 k-point): 2.6 min on 16 vCPUs (Intel Xeon).", "HSE06 single point with unfolded bands (72 atoms, 1 k-point, bands at 1 k-point): 11 min on 32 vCPUs (AMD EPYC).", "Together these used 8.2 vCPU-hours.", "Its runs, timed or not, include those on its pure end members."]}}